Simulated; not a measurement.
{"property": "binding of a point defect to a dislocation", "host": "Si", "host_structure": "diamond-cubic", "dislocation": "30° Shockley partial", "burgers_vector": "1/6⟨112⟩, 2.22 Å long", "line": "⟨110⟩", "glide_plane": "{111}", "form": "glide set, with its core atoms paired along the line", "defect": "Sb in place of Si", "series": ["Substitutes for Si, and its vacancy, at the 30° Shockley partial in Si, by defect", "Sb in place of Si at the dislocations of Si, by dislocation", "Substitutional Sb at the 30° Shockley partial in diamond-cubic elements, by host"], "definition": "The defect's energy in the perfect crystal less that at its best place found at the core, each over the same cell without it, so that a positive value means attraction. The defect is defined by the atoms added and removed, and may take any shape. The main value has the Fermi level at the middle of each method's own gap, and on each side the charge that HSE06 makes stable there, among those found. The cores' own bands keep their filling.", "cell": "A periodic cell of 576 atoms, 15.4 Å long along the line, has two straight dislocations of opposite sign, joined by a ribbon of intrinsic stacking fault. Each lies 18 Å from the nearest other, and the cell was strained to cancel its mean stress, except along the line. One dislocation takes the defect.", "method": "Plane-wave PAW DFT in our DFT code, at 0 K, with no vibrations or spin–orbit coupling. Every run has a cutoff of 330 eV (the middle of its fade, and below the program's default for many elements) and Gaussian smearing of 0.01 eV. r²SCAN relaxed the structures, at its own lattice. The values in HSE06 and a dielectric-dependent r²SCAN hybrid (8.5% exact exchange, which is 1/ε∞ in r²SCAN) are single points on those. Each supercell's energy follows our DFT code's search for lower electronic states, magnetic ones included. The reference is a perfect supercell of 576 atoms with the same length along the line. Forces are under 0.02 eV/Å, at the k-point (¼, ¼, ¼). Charged cells have Kumagai and Oba's correction, with r²SCAN's static permittivity (a mean of 11.7), and the two cells are aligned by the potential at the atoms farthest from the cores. A charge counts only where our own test finds its carriers bound to the defect, and not spread through the cell or along a core. A carrier that only a hybrid's own relaxation would trap is missed.", "search": "At the core the learned potential PET-MAD made 79 relaxations, from unlike sites and from random leaps. At each charge of the main search another learned potential relaxed 59 starts. DFT relaxed 19 structures: the lowest of those and some sites picked for their strain or bonding, and at other charges its own lowest and some with a bond opened. The perfect crystal was searched likewise, with 3 in DFT.", "known_errors": "This kind of calculation missed its small check against measurements. In Si, r²SCAN binds neutral O 44% and neutral B 90% more strongly than measured, and neutral Au 53% more weakly, though measurements average over sites. A weaker check of sites, mostly against images of nitride alloys, passed with 9 of 10: in eight cases in GaN, AlN and diamond (four from one experiment) r²SCAN puts the solute on the observed side of the core, as its size alone would, and in GaN it picks the dislocation that gathers more Al, but not the one that gathers more Mg. Binding energies in other hosts, and the charge levels, are unchecked. In 15 repeats, a cell with 1.8 times the atoms changed r²SCAN's binding by 0.025 eV (3%) on average, and by up to 0.08 eV (20%) for a charged dopant in GaAs. In 5, a longer line changed it by 0.016 eV (1%) on average. In 29 random cases, two searches from different seeds, one twice as wide and neither with exchanges of atoms, gave main values within 0.05 eV in 25. For a vacancy and an interstitial in SiC they differed by 0.6 and 0.7 eV (19 and 66%). In 6 cases the energy at some charge differed by over 0.1 eV, so the other charges and the levels are less sure. On 67 bindings in 14 semiconductors, r²SCAN in VASP differed by 0.024 eV (2%) on average, and at most by 0.18 eV (43%), for Cu in InP. That leaves out five in which VASP ended in another spin state, and those in which it gave no value. In 58 tests of r²SCAN, PBEsol and RPBE on small cells, these settings gave forces within 0.5% of those at 600 eV with the default cores.", "charge": {"at_the_core": 1, "in_the_perfect_crystal": 1}, "binding_energy_eV": {"r²SCAN": 0.22, "HSE06": 0.2, "dielectric-dependent r²SCAN hybrid": 0.21}, "agreement": "All find attraction. They span 0.02 eV, or 10% of their mean size.", "by_charge": {"+1": {"r²SCAN at the core": "4 Si at 2.59–2.60 Å, 0.0 μB", "r²SCAN in the perfect crystal": "4 Si at 2.56 Å, 0.0 μB", "binding_eV": {"r²SCAN": 0.22, "HSE06": 0.2}}, "0": {"r²SCAN at the core": "3 Si at 2.52–2.55 Å, 1.0 μB, but not stable while the clean core is neutral, so the core itself may hold these carriers", "r²SCAN in the perfect crystal": "leaves electrons in a band"}, "−1": {"r²SCAN at the core": "3 Si at 2.52–2.55 Å, 0.0 μB, but not stable while the clean core is neutral, so the core itself may hold these carriers", "r²SCAN in the perfect crystal": "leaves electrons in a band"}, "−3": {"r²SCAN at the core": "leaves electrons in a band", "r²SCAN in the perfect crystal": "not calculated"}}, "charge_levels": {"about": "Transitions between the charges that count, in eV above the perfect crystal's valence edge, so with no shallow, hydrogen-like ones. HSE06 has only the charges that r²SCAN makes stable in or near its gap, at the core or in the crystal. The core's are given only within the window in which the clean core stays neutral, as judged by the clean array's bands and by opening a bond to trap two carriers.", "r²SCAN": {"crystal's_gap": 0.77, "in_the_perfect_crystal": "none found", "window": [0.14, 0.73], "at_the_core": "none found", "binding_eV_with_the_Fermi_level_at_the_window's_ends": [0.22, 0.22]}, "HSE06": {"crystal's_gap": 1.15, "in_the_perfect_crystal": "none found", "window": [0.16, 1.11], "at_the_core": "none found", "binding_eV_with_the_Fermi_level_at_the_window's_ends": [0.2, 0.2]}}, "by_place": {"about": "r²SCAN's binding at each unlike place that it relaxed, with the charge +1 there and in the perfect crystal.", "columns": ["x from the core's middle (Å)", "y", "the clean site's volume (% over the crystal's)", "nearest atoms", "binding (eV)"], "rows": [[1.9, -0.2, 8.2, "4 Si at 2.59–2.60 Å", 0.22], [-0.5, -3.2, 5.3, "4 Si at 2.54–2.65 Å", 0.21], [-0.5, -3.2, 3.7, "4 Si at 2.53–2.65 Å", 0.2], [1.7, -2.5, 5.3, "4 Si at 2.58–2.62 Å", 0.19], [-1.8, -0.2, 8.3, "4 Si at 2.59 Å", 0.19], [0.1, 0.8, 1.1, "4 Si at 2.51–2.67 Å", 0.12], [-9.5, -8.8, 0.1, "4 Si at 2.56 Å", 0.02, "between the dislocations"], [-1.1, 3.9, -5.0, "4 Si at 2.51–2.55 Å", -0.13]]}, "structures_in_r²SCAN": {"about": "Of the main states. Atoms are given in Å from the guest, with z along the line, and at the core y normal to {111}. The crystal's nearest neighbours are 2.36 Å apart. A Löwdin charge depends on its basis, and suits only a comparison of the two places.", "clean_core": {"period_ang": 7.7, "in_7.70_ang_of_line": {"rings_of_3_4_5_or_7_atoms": {"5": 3}, "atoms_without_their_four_usual_neighbours": {}}, "shortest_and_longest_bonds_ang": {"Si–Si": [2.31, 2.46]}, "least_and_greatest_bond_angle_deg": [90, 126]}, "at_the_core": {"ang_from_the_core's_middle": 1.9, "side": "level with its middle", "clean_site's_Voronoi_volume_percent_over_the_crystal's": 8.2, "clean_site's_neighbours": {"Si": 4}, "electron's_potential_energy_at_the_clean_site_over_the_far_atoms'_eV": -0.14, "nearest_atoms": "4 Si at 2.59–2.60 Å", "ang_off_its_site": 0.05, "host_atoms_that_moved_over_0.3_bonds": 0, "Lowdin_charge_e": 0.29, "moment_added_to_the_cell_muB": 0.0, "charge_correction_eV": 0.06, "atoms": ["Sb 0.00 0.00 0.00", "Si 1.27 0.86 -2.08", "Si -2.06 1.09 1.13", "Si -0.21 -2.55 -0.45", "Si 1.41 0.82 2.02", "Si 0.96 -3.20 1.51", "Si 0.17 -0.03 3.81", "Si -1.90 3.31 0.42", "Si 1.38 3.20 -1.79", "Si 3.53 -0.05 1.80", "Si 3.43 -0.04 -2.03", "Si 0.19 -0.04 -3.98", "Si 0.33 3.98 0.19", "Si 1.42 3.19 2.09", "Si -2.51 -3.11 -0.81", "Si -4.02 -0.02 0.71", "Si 0.96 -3.19 -2.39", "Si -1.88 1.01 3.55", "Si -0.17 -2.36 3.41"]}, "in_the_perfect_crystal": {"nearest_atoms": "4 Si at 2.56 Å", "ang_off_its_site": 0.0, "host_atoms_that_moved_over_0.3_bonds": 0, "Lowdin_charge_e": 0.34, "moment_added_to_the_cell_muB": 0.0, "charge_correction_eV": 0.07, "atoms": ["Sb 0.00 0.00 0.00", "Si 1.21 -0.85 -2.09", "Si 1.21 -0.85 2.09", "Si -2.41 -0.85 0.00", "Si 0.00 2.56 0.00", "Si -0.01 0.01 3.90", "Si -0.01 0.01 -3.90", "Si -3.37 0.01 1.96", "Si -3.37 0.01 -1.96", "Si -2.24 -3.19 0.00", "Si 1.12 -3.19 -1.94", "Si 3.39 0.01 1.94", "Si 1.12 -3.20 1.94", "Si 3.39 0.01 -1.94", "Si -1.13 3.18 1.96", "Si -1.13 3.18 -1.96", "Si 2.27 3.18 0.00"]}}, "run_times": ["r²SCAN relaxation of the host alone in the dipole's cell, with a search for lower electronic states, in our DFT code (576 atoms): 293 s on 32 vCPUs (AMD EPYC).", "a search of a defect's sites and shapes, with the learned potential PET-MAD, 2 runs (576 atoms): 154 to 269 s each on 16 vCPUs (AMD EPYC).", "r²SCAN relaxation of the defect in the dipole's cell, with a search for lower electronic states, in our DFT code, 17 runs (576 atoms): 364 to 1,332 s each on 32 vCPUs (AMD EPYC, Intel Xeon).", "relaxations with a learned potential, and not DFT, 7 runs (576 atoms): 4 to 11 s each on one shared H100.", "r²SCAN relaxation of the defect in the dipole's cell, with a search for lower electronic states, in our DFT code, 2 runs (576 atoms): 34 to 35 s each on one H100.", "r²SCAN relaxation of the host after the guest has left, in the dipole's cell, with a search for lower electronic states, in our DFT code, 4 runs (576 atoms): 24 to 31 s each on one H100.", "HSE06 single point of the defect in the dipole's cell, with a search for lower electronic states, in our DFT code (576 atoms): 52 s on one H100.", "HSE06 single point of the host alone in the dipole's cell, with a search for lower electronic states, in our DFT code (576 atoms): 46 s on one H100.", "HSE06 single point of the defect in the dipole's cell, with a search for lower electronic states, in our DFT code (576 atoms): 44 s on one H200.", "r²SCAN relaxation of carriers that the clean core traps, in the dipole's cell, with a search for lower electronic states, in our DFT code, 2 runs (576 atoms): 335 to 360 s each on 32 vCPUs (AMD EPYC).", "dielectric-dependent r²SCAN hybrid single point of the defect in the dipole's cell, with a search for lower electronic states, in our DFT code (576 atoms): 55 s on one H200.", "dielectric-dependent r²SCAN hybrid single point of the host alone in the dipole's cell, with a search for lower electronic states, in our DFT code (576 atoms): 57 s on one H200.", "r²SCAN relaxation of the host alone in the perfect supercell, with a search for lower electronic states, in our DFT code (576 atoms): 321 s on 32 vCPUs (AMD EPYC).", "r²SCAN relaxation of the defect in the perfect supercell, with a search for lower electronic states, in our DFT code, 3 runs (576 atoms): 315 to 526 s each on 32 vCPUs (AMD EPYC).", "HSE06 single point of the defect in the perfect supercell, with a search for lower electronic states, in our DFT code (576 atoms): 41 s on one H200.", "HSE06 single point of the host alone in the perfect supercell, with a search for lower electronic states, in our DFT code (576 atoms): 47 s on one H100.", "dielectric-dependent r²SCAN hybrid single point of the defect in the perfect supercell, with a search for lower electronic states, in our DFT code (576 atoms): 63 s on one H200.", "dielectric-dependent r²SCAN hybrid single point of the host alone in the perfect supercell, with a search for lower electronic states, in our DFT code (576 atoms): 56 s on one H200."]}